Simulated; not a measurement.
{"fragment": "CH2", "formula": "CH2", "covered_by": "Me-amd*, 5 in the cell, or 3.1 a nm²", "abbreviations": {"Me-amd": "N,N'-dimethylacetamidinate, C4H9N2"}, "face": "Ru(0001)", "about": "Part of a network of reactions for the thermal atomic layer deposition of Ru on itself. The slab was cut from the crystal at rev-vdW-DF2's lattice (a = 2.711, c = 4.276 Å), and is 6.4 Å thick, with its lowest 50% of atoms held. In rev-vdW-DF2's tests of this slab with Cl, CO and an adatom, a finer k-mesh than the energies' moved an energy of adsorption by up to 0.01 eV (0.5%), a wider cell (where the site was the same) by 0.01 eV (0.6%), and more held layers by 0.07 eV (3.3%), where the percentages are of those energies' mean size.", "method": "Plane-wave PAW DFT in our DFT code. rev-vdW-DF2 made the structures and vibrations, from starts that learned potentials proposed, and r²SCAN+rVV10, optB88-vdW and RPBE are single points on those structures. optB88-vdW is close kin to rev-vdW-DF2, so their agreement shows little. RPBE has no dispersion, so it binds large fragments too weakly, to the slab and to each other. A star marks what is adsorbed. Energies are electronic, with no zero-point energy unless they say so. PET-MAD ran with D3 dispersion. The slab is Ru100, with its lowest 50 atoms held, in a cell of 1.59 nm² by 25 Å, with a dipole correction. Its k-mesh is 2×2 shifted for structures and 3×3 shifted for energies, which are extrapolated from a Gaussian smearing of 0.2 eV. Each energy had a search for lower electronic states. rev-vdW-DF2's also tested for a magnet, and the other methods have spin only where it found one. In a bond or a structure the slab's atoms are marked (s) and the layer's (l), and z is from the slab's highest atom under the layer alone. Atoms count as bonded within 1.22 times the sum of their covalent radii plus 0.1 Å, and hollows of different stacking aren't told apart. Wavenumbers are with the slab held still, so by the reduced mass the stretch of a bond to one of its atoms is too low, by up to about half where that atom is much the lighter. The layer is held still too, so the stretch of a heavy atom's bond to one of its light atoms can be several times too low. The layer's copies are spectators, and whatever the equation names is added to them. Every structure has that same count, which stay whole on the slab but are arranged anew, and its energy is taken against the layer alone, as its own search arranged it, which needn't be the lowest way. What is added can squeeze the spectators into the rest of a small cell, which can cost more than on a wide face at this coverage. Only a metal atom that is added, bare or in a complex, may bond to spectators, and not if one of its ligands is their like. Any other bond to one counts as another species, and so as another step. Whether such a layer would form, or last at a process's temperature, isn't tested here.", "the_layer_alone_in_rev-vdW-DF2": {"copies_by_their_bonds": {"N to 1 Ru (×2)": 3, "N to 1 Ru; N to 2 Ru": 2}}, "known_errors": ["Against 9 binding energies of H, O and small molecules on Ru, Rh and Ir, derived from measurements, the mean absolute error was 0.33 eV (29% of the mean size) in rev-vdW-DF2, 0.49 (43%) in r²SCAN+rVV10, 0.33 (29%) in optB88-vdW and 0.29 (25%) in RPBE. In rev-vdW-DF2, all of them were too strong. RPBE's error is mostly that of NH₃ and two alkanes, which it binds too weakly or not at all. In rev-vdW-DF2, 7 differences between them of over 0.2 eV (0.61 on average) were 25% off, and 100% had the right sign. So rev-vdW-DF2 missed our pass mark (0.2 eV and 25%, with differences under 50% off and 85% right in sign). Trends between faces are barely tested. No measured case had a halogen, a precursor or a large ligand, or was on Mo or a compound.", "That check is of clean faces. Among spectators only two values were checked, water's binding among O on Ru and CO's barrier to burning among O on Rh (with 0.44 of a layer, against the measured 0.5), and the mean absolute error was 0.18 eV (20% of the mean size) in rev-vdW-DF2, 0.33 (37%) in r²SCAN+rVV10, 0.18 (21%) in optB88-vdW and 0.27 (30%) in RPBE. These are too few for a pass.", "A lower arrangement may exist. A fragment that is no step's reactant has seldom had such a start.", "Of 161 random states and tops on covered faces, a search twice as long from another seed found one lower by over 0.1 eV for 29 (18%), by 1.12 eV at most, and only a higher one for 25. It found one for 1 of the 2 that had none.", "In 14 random cases with no spin in the narrower cells, VASP's r²SCAN+rVV10 gave the saddles' heights over their two ends within 0.008 eV of this program's on average (1.0% of their mean size), and 0.04 eV at worst."], "search": "The learned potential PET-MAD relaxed 73 starts, and then 64 changes to the lowest. Some were set aside, as a spectator broke up (23 starts); it bonded to a spectator (1 start). Another learned potential relaxed the lowest again. DFT relaxed 4 of the proposed structures.", "reaction": "CH4(g) → CH2* + H2(g)", "its_energy_eV": {"covered": {"rev-vdW-DF2": 0.63, "r²SCAN+rVV10": 0.65, "optB88-vdW": 0.71, "RPBE": 1.26, "range": "0.63 eV, 78% of their mean size (0.08 eV without RPBE)", "signs": "agree"}, "clean": {"rev-vdW-DF2": 0.4, "r²SCAN+rVV10": 0.37, "optB88-vdW": 0.51, "RPBE": 0.94}}, "rise_from_the_clean_face_eV": {"rev-vdW-DF2": 0.23, "r²SCAN+rVV10": 0.28, "optB88-vdW": 0.2, "RPBE": 0.32, "range": "0.12 eV, 47% of their mean size (0.08 eV without RPBE)", "signs": "agree"}, "in_rev-vdW-DF2": {"bonded": "C to 3 Ru; H to 1 Ru", "bonded_on_the_clean_face": "C to 3 Ru; H to 1 Ru", "bonds_to_the_slab_Å": {"C1–Ru(s)": [2.07, 2.07, 2.19], "H3–Ru(s)": [1.87]}, "own_bonds_Å": {"C1–H2": 1.11, "C1–H3": 1.19}, "bader_charge_e": -0.5, "bader_charges_e": {"C1": -0.5, "H2": 0.03, "H3": -0.04}, "work_function_eV": {"the_layer_alone": 2.63, "with_it": 2.62}, "wavenumbers_cm-1": "328 373 453 511 608 705 1482 2096 2911", "to_the_nearest_spectators_Å": ["H2–N(l) 2.57", "H3–C(l) 2.73", "C1–H(l) 2.82"], "structure_Å": "C1 0.00 0.00 1.34; H2 0.37 0.36 2.32; H3 -0.94 -0.64 1.70; Ru(s) -1.43 -0.84 -0.09; Ru(s) 1.30 -0.84 -0.04; Ru(s) -0.12 1.53 -0.06; N(l) 2.58 1.66 2.09; C(l) -3.29 0.30 2.72; H(l) 0.63 -1.85 3.38"}, "notes": ["Some of the clean face's values are from a cell of another width."], "run_times": ["a search for a fragment's layers with the learned potential PET-MAD (220 atoms): 5,787 s on 16 vCPUs (AMD EPYC).", "anneals by molecular dynamics, and relaxations with a learned potential, and not DFT (175 atoms): 136 s on one shared H100.", "relaxations with a learned potential, and not DFT, 2 runs (175 to 178 atoms): 2 to 3 s each on one shared H100.", "rev-vdW-DF2 relaxation of a slab in our DFT code, 8 runs (175 to 178 atoms): 212 to 812 s each on 16 vCPUs (AMD EPYC, Intel Xeon).", "rev-vdW-DF2 single point on a slab in our DFT code, with a search for lower electronic states, 3 runs (175 to 178 atoms): 58 to 942 s each on 16 vCPUs (AMD EPYC).", "a search for a fragment's poses with the learned potential PET-MAD (103 atoms): 221 s on 16 vCPUs (Intel Xeon).", "a search for a fragment's poses among spectators with the learned potential PET-MAD (178 atoms): 1,462 s on 16 vCPUs (Intel Xeon).", "r²SCAN+rVV10 single point on a slab in our DFT code, with a search for lower electronic states, 2 runs (175 to 178 atoms): 311 to 393 s each on 16 vCPUs (AMD EPYC).", "optB88-vdW single point on a slab in our DFT code, with a search for lower electronic states, 2 runs (175 to 178 atoms): 117 to 122 s each on 16 vCPUs (AMD EPYC).", "RPBE single point on a slab in our DFT code, with a search for lower electronic states, 2 runs (175 to 178 atoms): 86 to 315 s each on 16 vCPUs (AMD EPYC, Intel Xeon).", "rev-vdW-DF2 force constants of an adsorbate by finite differences in our DFT code (178 atoms): 1,424 s on 16 vCPUs (Intel Xeon)."]}